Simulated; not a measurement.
{"material": "amorphous Ge₃₉Se₄₀Te₂₁", "family": "infrared chalcogenide glasses", "design": {"base": "Te", "second": "Ge", "second_percent": 39, "third": "Se", "third_percent": 40, "fourth": null, "fourth_percent": 0}, "nominal_atomic_percent": {"Ge": 39.0, "Se": 40.0, "Te": 21.0}, "method": "One cell of this glass, which learned potentials quenched from the melt and DFT then relaxed. One cell's values scatter about the glass's. The melts were cooled under a load, which was chosen to bring six trial glasses near their measured densities. So fast a quench leaves more disorder than a real glass has, and the composition may really crystallise or unmix. VASP then calculated the cells in r²SCAN+rVV10 at one k-point, without spin. A cell counts as relaxed if no force is over 0.15 eV/Å. A learned potential proposes how the ions follow a strain or a field, and directions in which it slides are pinned. That can leave one cell's modulus a fifth too high. The moduli are Voigt's averages, an upper bound. Neighbours are counted within 0.4 Å of the sum of their covalent radii but not across four-membered rings, and their means are over the atoms. The mean bond length averages each kind of bond's median. The formation energy is from the elements' crystals and molecules, whose runs had their own cutoff and k-meshes, with no correction. The electrons' responses are plain r²SCAN's. The spectrum is of independent electrons on a finer mesh, with the empty bands raised by HSE06's shift. Tauc's line is fitted where α is 100,000 to 400,000 per cm. The index is at 1550 nm, from that spectrum alone. The index leaves out the defects' absorption, below the Tauc gap or under 0.25 eV in r²SCAN. A nearly gapless cell's index can be a fifth from the others'.", "check_against_measurements": {"summary": "Against measurements on chalcogenide films and glasses, this method's mean error, and its root-mean-square error in a change, were: density 3% low and 4% (32 cases, and 1 with no value); Young's modulus 14% low and 20% (32 cases); index 7% high and 11% (18 cases); dielectric constant κ 4% high and 24% (8 cases, and 2 with no value); Tauc gap 22% low and 29% (27 cases). Over amorphous materials of all sorts, they were 1% high and 2% for 50 bond lengths, and 1% high and 13% for 53 coordination numbers. Between like materials the Tauc gap did no better than predicting no change. There were too few cases to judge dielectric constant κ. No formation energy or thermal conductivity was compared.", "properties": {"density": {"bar": "met", "least_change_taken_as_resolved": "10%"}, "Young's modulus": {"bar": "missed, with an error in a change of 20%, against a bar of 13% and 44% for predicting no change", "least_change_taken_as_resolved": "22%"}, "refractive index": {"bar": "missed, with an error in a change of 11%, against a bar of 3.5% and 22% for predicting no change", "least_change_taken_as_resolved": "13%"}, "mean bond length": {"bar": "missed, with an error in a change of 2.7% among films, against a bar of 2% and 22% for predicting no change", "least_change_taken_as_resolved": "4%"}, "mean coordination number": {"bar": "missed, with an error in a change of 13% (15% among films), against a bar of 10% and 69% for predicting no change", "least_change_taken_as_resolved": "17%"}}, "failed": {"Tauc gap, between like materials": "an error in a change of 29%, against a bar of 9% and 24% for predicting no change"}}, "atoms_in_the_cell": {"Ge": 39, "Se": 40, "Te": 21}, "density_g_per_cm3": 4.794, "youngs_modulus_gpa": 18.316, "mean_coordination": 2.78, "mean_bond_length_angstrom": 2.485, "formation_energy_ev_per_atom": -0.105, "static_dielectric_constant": 16.697, "refractive_index": 3.202, "tauc_gap_ev": 0.846, "bulk_modulus_gpa": 16.681, "shear_modulus_gpa": 6.954, "electronic_dielectric_constant": 9.443, "hse06_gap_between_levels_at_gamma_ev": 1.294, "failures": [], "structure_from_the_learned_potential": {"cubic_cell_side_angstrom": 14.323, "positions_angstrom": {"Ge": [[4.942, 4.508, 12.428], [4.712, 10.258, 4.394], [1.894, 0.04, 2.881], [4.997, 10.679, 13.3], [11.202, 8.941, 2.372], [8.35, 2.463, 10.761], [12.649, 6.173, 0.757], [8.852, 13.631, 0.172], [3.752, 4.13, 8.606], [11.433, 6.398, 7.418], [12.222, 13.426, 11.543], [2.752, 12.772, 6.252], [9.112, 8.594, 9.186], [5.654, 13.212, 11.107], [5.229, 2.204, 8.85], [7.476, 3.261, 0.365], [11.602, 2.915, 6.947], [1.837, 9.28, 6.204], [8.757, 14.277, 10.156], [6.611, 5.502, 2.986], [0.296, 11.937, 8.572], [5.702, 8.785, 10.622], [2.059, 0.763, 9.348], [10.103, 12.248, 2.976], [4.496, 6.625, 5.63], [10.876, 5.622, 9.655], [13.748, 7.637, 9.786], [13.791, 2.007, 4.216], [5.466, 7.427, 0.073], [5.256, 13.912, 4.574], [0.917, 0.581, 12.988], [12.824, 5.816, 3.987], [6.375, 14.005, 0.986], [12.538, 9.828, 9.666], [0.402, 8.531, 2.122], [13.395, 2.244, 1.082], [0.238, 4.149, 12.275], [8.164, 0.825, 6.736], [12.607, 13.701, 1.048]], "Se": [[2.306, 13.841, 11.339], [3.086, 4.885, 6.452], [14.036, 14.009, 4.188], [0.666, 13.137, 0.175], [4.252, 10.813, 11.041], [4.134, 0.136, 8.326], [1.192, 2.568, 2.656], [4.871, 13.091, 13.559], [10.487, 4.787, 5.947], [13.252, 1.214, 11.846], [13.923, 3.017, 6.372], [4.382, 8.763, 6.685], [10.905, 6.239, 2.363], [12.336, 11.618, 2.493], [11.281, 12.513, 13.479], [7.124, 9.77, 8.875], [7.307, 5.037, 13.142], [10.44, 9.882, 10.723], [11.986, 2.927, 3.015], [3.271, 0.808, 4.96], [5.307, 12.082, 6.128], [7.664, 13.358, 8.182], [9.929, 0.147, 2.295], [2.286, 10.724, 8.274], [12.443, 4.164, 13.852], [4.991, 12.75, 2.546], [7.218, 7.501, 1.867], [8.681, 6.391, 10.065], [2.219, 11.024, 4.396], [8.247, 3.838, 2.543], [0.281, 14.224, 7.985], [11.037, 13.683, 9.539], [9.365, 11.61, 5.124], [6.763, 5.974, 5.33], [7.221, 0.855, 4.546], [1.806, 2.662, 13.61], [8.014, 12.625, 11.692], [12.773, 10.892, 7.532], [0.326, 5.969, 2.025], [12.389, 6.417, 11.293]], "Te": [[13.12, 8.632, 4.335], [12.767, 8.671, 0.051], [3.319, 7.184, 3.416], [7.152, 9.202, 12.95], [8.428, 10.916, 1.457], [3.734, 9.507, 0.813], [4.201, 4.745, 2.3], [1.587, 6.393, 13.084], [10.217, 8.569, 6.823], [14.075, 11.476, 11.134], [5.672, 1.94, 11.403], [9.292, 1.792, 13.506], [5.17, 2.098, 0.726], [8.072, 9.569, 3.921], [13.998, 6.489, 7.479], [11.285, 3.065, 9.557], [7.494, 3.078, 7.869], [1.881, 7.514, 10.591], [10.688, 0.673, 6.054], [5.165, 5.776, 9.948], [1.482, 3.302, 9.525]]}}, "structure_relaxed_by_dft": {"cubic_cell_side_angstrom": 14.428, "positions_angstrom": {"Ge": [[4.998, 4.455, 12.601], [4.772, 10.32, 4.348], [1.916, 0.378, 2.728], [5.032, 10.762, 13.453], [11.258, 9.089, 2.403], [8.357, 2.419, 10.868], [12.697, 6.261, 0.82], [8.984, 13.657, 0.221], [3.806, 4.18, 8.693], [11.519, 6.494, 7.499], [12.302, 13.46, 11.574], [2.714, 12.763, 6.218], [9.196, 8.712, 9.301], [5.654, 13.182, 11.133], [5.253, 2.223, 8.911], [7.54, 3.216, 0.388], [11.623, 2.99, 6.968], [1.9, 9.29, 6.213], [8.787, 14.34, 10.238], [6.694, 5.534, 2.947], [0.348, 11.968, 8.644], [5.933, 8.784, 10.811], [2.091, 0.749, 9.334], [10.251, 12.393, 2.991], [4.576, 6.666, 5.624], [10.927, 5.696, 9.725], [13.854, 7.69, 9.907], [13.873, 2.176, 4.267], [5.602, 7.525, 0.041], [5.224, 13.98, 4.571], [0.918, 0.494, 13.013], [12.945, 5.905, 4.072], [6.422, 14.039, 0.953], [12.631, 9.877, 9.778], [0.213, 8.783, 2.114], [13.561, 2.342, 1.171], [0.29, 4.09, 12.433], [8.172, 0.835, 6.775], [12.746, 13.748, 0.869]], "Se": [[2.34, 13.918, 11.337], [3.146, 4.976, 6.541], [14.142, 14.293, 3.947], [0.68, 13.107, 0.052], [4.328, 10.732, 11.16], [4.174, 0.177, 8.279], [1.198, 2.902, 2.806], [4.862, 13.167, 13.61], [10.599, 4.924, 5.959], [13.332, 1.146, 11.908], [13.968, 2.985, 6.507], [4.485, 8.824, 6.652], [10.987, 6.356, 2.476], [12.481, 11.725, 2.431], [11.314, 12.497, 13.457], [7.198, 9.871, 8.997], [7.367, 5.006, 13.285], [10.532, 9.956, 10.861], [12.104, 3.175, 3.075], [3.197, 0.732, 4.936], [5.291, 12.157, 6.134], [7.748, 13.45, 8.216], [9.987, 0.193, 2.307], [2.342, 10.735, 8.303], [12.602, 4.208, 14.028], [4.968, 12.839, 2.523], [7.275, 7.577, 1.899], [8.74, 6.504, 10.147], [2.224, 11.034, 4.375], [8.346, 3.863, 2.54], [0.295, 14.259, 8.023], [11.081, 13.792, 9.596], [9.537, 11.777, 5.172], [6.819, 5.93, 5.321], [7.137, 0.926, 4.627], [1.801, 2.54, 13.796], [8.017, 12.656, 11.743], [12.89, 10.943, 7.636], [0.301, 6.191, 2.044], [12.481, 6.384, 11.375]], "Te": [[13.152, 8.775, 4.415], [12.713, 8.714, 14.402], [3.353, 7.123, 3.401], [7.276, 9.412, 13.177], [8.494, 11.019, 1.591], [3.825, 9.545, 0.883], [4.29, 4.714, 2.304], [1.56, 6.372, 13.22], [10.342, 8.709, 6.962], [14.217, 11.539, 11.194], [5.668, 1.905, 11.479], [9.321, 1.725, 13.591], [5.24, 2.043, 0.778], [8.197, 9.734, 4.131], [14.087, 6.531, 7.594], [11.223, 3.105, 9.57], [7.608, 3.062, 8.02], [1.91, 7.34, 10.669], [10.675, 0.797, 6.002], [5.056, 5.881, 10.171], [1.55, 3.287, 9.635]]}}, "run_times": ["melt and quench on a learned NEP in LAMMPS, and an anneal on PET-MAD-S 1.6, 6 runs (100 atoms): 1,011 to 1,357 s each on 4 vCPUs (AMD EPYC, Intel Xeon).", "r²SCAN+rVV10 relaxation in VASP, 6 runs (100 atoms): 500 to 824 s each on 16 vCPUs (AMD EPYC, Intel Xeon).", "r²SCAN response to a field in VASP, 4 runs (100 atoms): 1,568 to 3,337 s each on 16 vCPUs (AMD EPYC, Intel Xeon).", "r²SCAN+rVV10 force constants in VASP, 4 runs (100 atoms): 409 to 766 s each on 16 vCPUs (AMD EPYC, Intel Xeon).", "r²SCAN+rVV10 elastic constants in VASP, 6 runs (100 atoms): 538 to 846 s each on 16 vCPUs (AMD EPYC, Intel Xeon).", "HSE06 levels in VASP, 4 runs (100 atoms): 243 to 286 s each on 16 vCPUs (AMD EPYC).", "r²SCAN optical spectrum in VASP, 4 runs (100 atoms): 351 to 716 s each on 16 vCPUs (AMD EPYC, Intel Xeon)."]}